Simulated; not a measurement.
{"formula": "Mn6NiPdN2", "space_group": "P4/mmm", "property": "optical response and colour of a metal", "method": {"name": "r²SCAN", "program": "dft", "known_error": "In our tests on 21 metals, its reflectance near 633 nm missed the measured one by 4 percentage points in the median, but by 19 to 28 in copper, TiN and AuAl₂, and in an earlier test by 38 in VN."}, "notes": ["The spectrum is that of independent particles, without local fields or spin–orbit coupling. The free electrons' damping isn't calculated, but taken as 0.1 eV. The transitions between bands are smeared by 0.1 eV, and their lifetimes, which would smooth peaks and dips, are left out.", "A reflectance is a flat surface's at normal incidence, and the colour is that of its mirror reflection in daylight. They and ε are means over polarisations. The film is free-standing and has that mean ε, and the sunlight is AM1.5G. The sphere is far smaller than the wavelength, and a value for a range is a mean over photon energy.", "These are the figures of the magnetic order that is given, and can change much with that order. The plasma energy and colour can be far off if the moments are false. Its magnetic order, with its orbitals, has less symmetry than the structure, and so adds to any difference between polarisations. Domains, or warmth, would average that part out.", "The lowest plasmon is taken as the first energy at which ε₁ rises through zero with an ε₂ under 2, or under 5 if that zero is sharp. The strongest peak of energy loss can lie far higher. Over 8 eV ε₁ often grazes zero, so the plasmon can be many eV wide, and another zero could have counted. Its energy hasn't been tested against measurement.", "The remaining notes are on the crystal's structure and ground state.", "r²SCAN can give a metal moments that are too large, or that the real one lacks, and can choose the wrong order.", "r²SCAN's large moments on Mn made several metals' volumes over 5% too large in our tests."], "caution": "The crystal's structure or ground state is in some doubt; see the notes after the results.", "structure": {"cell": {"a": 3.95, "c": 7.777}, "sites": [["Mn", "1a", 0, 0, 0], ["Mn", "1b", 0, 0, 0.5], ["Mn", "4i", 0, 0.5, 0.2405], ["Ni", "1c", 0.5, 0.5, 0], ["Pd", "1d", 0.5, 0.5, 0.5], ["N", "2g", 0, 0, 0.2488]], "relaxed_in": "r²SCAN", "starting_structure": "a calculated one, made by putting other elements into a structure from the Materials Project or the Crystallography Open Database and relaxing it with the learned potential PET-OMat"}, "values": {"unscreened_plasma_energy_of_free_electrons_eV": 3.03, "least_unscreened_plasma_energy_over_polarisations_eV": 2.36, "polarisation_of_plasmon_and_onset": "across c", "lowest_plasmon_eV": 11.3, "interband_onset_eV": null, "reflectance_percent": {"450 nm": 44, "550 nm": 48, "633 nm": 49, "650 nm": 49}, "permittivity_at_633_nm": {"ε1": 3.3, "ε2": 18}, "interband_ε2": {"0.5 eV": 39, "0.75 eV": 27, "1 eV": 28, "1.25 eV": 24, "1.5 eV": 21, "2 eV": 17, "3 eV": 14, "5 eV": 7.9}, "colour_CIELAB": {"L*": 75, "a*": 0, "b*": 3, "C*": 3}, "sunlight_absorbed_by_an_opaque_piece_percent": 48, "daylight_through_a_10_nm_film_percent": 27, "width_of_hyperbolic_range_eV": 0.0, "absorption_of_a_small_sphere_in_water_um2_per_um3": {"400 to 700 nm": 15, "700 to 1350 nm": 5.9}, "mean_interband_ε2_from_800_to_2500_nm": 27}, "ground_state": {"method": "r²SCAN", "program": "dft", "energy_above_hull_meV_per_atom": 27, "magnetic_order": "ferrimagnetic"}, "notes_on_the_results": {"notes": ["The free electrons' plasma energy is 3.03 eV (3.3 across c and 2.4 along c). The plasmon is given for light polarised across c, where the crystal conducts best. That polarisation's ε₁ first rises through zero at 1.04 eV, but with an ε₂ of 25 that is too damped to count as a plasmon. The lowest zero that is sharp, or has little loss, is the plasmon at 11.30 eV.", "For light polarised across c, the ε₂ of the transitions between bands is already over 1 at 0.3 eV, the lowest energy that is looked at, so no onset is given. A clear window, in which it stays under 1 just above the plasmon, is looked for only where the plasmon lies under 5 eV.", "At 633 nm, depending on the polarisation, it reflects 50% across c and 46% along c, a contrast of 4 points.", "The absorption of a small sphere of it in water has no strong, clear peak between 0.5 and 5 eV, but rises to 64 μm² per μm³ by 5 eV. The sphere's plasmon needs ε₁ near −3.5 and a small ε₂.", "From 0.45 eV to 1.04 eV, ε₁ is negative for one polarisation and positive for another, and that is the widest of several such stretches. But to count as hyperbolic it has to be larger in size than ε₂ in both, and no such range is 0.05 eV wide. Within that stretch it comes nearest at 0.68 eV, where ε is −14 + 39i across c and 13 + 26i along c.", "The remaining notes are on the crystal's structure and ground state.", "In its magnetic order, a distortion shifts atoms by up to 0.05 Å, which is averaged out in the structure that is given."]}, "run_times": {"this_property": ["r²SCAN single point with independent-particle optics (10 atoms, 810 k-points, 405-point k-mesh for the optics, 149 bands, k·p interpolation between the k-points, spin-polarised): 73 s on 16 vCPUs (AMD EPYC)."]}}